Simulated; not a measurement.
{"formula": "Mg2CdZnS4", "space_group": "I-42m", "property": "electric field gradients and quadrupole couplings", "method": {"name": "r²SCAN", "program": "dft", "known_error": "In our tests on 74 crystals, 83 quadrupole couplings of various elements lay typically 10% from the measured ones, and within 25% four times in five, though small ones can be far off."}, "notes": ["The gradients are for atoms at rest. Vzz is the tensor's principal value of largest size. A coupling is the size of eQVzz/h, for the isotope's tabulated quadrupole moment Q (Stone, IAEA, INDC(NDS)-0833, 2021).", "The remaining notes are on the crystal's structure and ground state.", "The gap in r²SCAN is typically 20 to 30% too narrow, by our tests."], "caution": "Some of these results are doubtful; see the notes after them.", "structure": {"cell": {"a": 5.669, "c": 11.184}, "sites": [["Mg", "4d", 0, 0.5, 0.25], ["Cd", "2a", 0, 0, 0], ["Zn", "2b", 0, 0, 0.5], ["S", "8i", 0.2348, 0.2348, 0.3748]], "relaxed_in": "r²SCAN", "starting_structure": "a calculated one from the Alexandria database"}, "values": {"sites": {"Mg": {"Vzz_1e21_V_per_m2": 0.068, "asymmetry": 0.0, "isotope": "25Mg", "quadrupole_coupling_size_MHz": 0.327, "highest_NQR_line_MHz": 0.098}, "Cd": {"Vzz_1e21_V_per_m2": 2.06, "asymmetry": 0.0}, "Zn": {"Vzz_1e21_V_per_m2": -0.59, "asymmetry": 0.0, "Vzz_axis": "along c", "isotope": "67Zn", "quadrupole_coupling_size_MHz": 1.73, "highest_NQR_line_MHz": 0.518}, "S": {"Vzz_1e21_V_per_m2": 3.61, "asymmetry": 0.98, "isotope": "33S", "quadrupole_coupling_size_MHz": 6.06, "highest_NQR_line_MHz": 3.48}}}, "ground_state": {"method": "r²SCAN", "program": "dft", "energy_above_hull_meV_per_atom": 22, "magnetic_order": "none"}, "notes_on_the_results": {"notes": ["Where the asymmetry is near 1, Vzz's sign and axis say little."]}, "run_times": {"this_property": ["r²SCAN single point with electric field gradients (8 atoms, 200 k-points): 8 s on 4 vCPUs (AMD EPYC)."]}}